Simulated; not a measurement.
{"formula": "K4CePu3S8", "space_group": "R-3m", "property": "relaxed structure and formation energy", "method": {"name": "r²SCAN+rVV10", "program": "dft", "known_error": "On compounds of Pa to Cm in our tests, with or without rVV10, it missed over 50 measured formation enthalpies by 0.07 to 0.08 eV per atom and 147 volumes by 2.2% on average."}, "notes": ["A learned potential took the relaxation's first steps, and DFT finished it. No distortion of lower symmetry was looked for, except any that an order of spins or orbitals brings, so the crystal may be unstable against one.", "The hull is built from a list of measured and predicted phases of these elements, in the same method. Most of those were relaxed by a learned potential and then loosely by DFT, which in a few left the potential's cell as it was.", "In our tests the cohesive energies of Th to Cm missed by up to 1 eV per atom.", "The density takes Pu's mass number as 244.", "A label such as K1 counts that element's sites, in the structure's order.", "The formation energy is relative to bcc K, fcc Ce, distorted δ-Pu (not its usual form, antiferromagnetic in r²SCAN+rVV10, unlike the real metal) and orthorhombic S₈.", "Our list of phases has no other structure of this formula, so none was compared.", "r²SCAN leaves the 4f electron of trivalent Ce at the Fermi level, which can make an insulator a metal. A partly filled 4f shell has several states in r²SCAN, and a calculation can end in one that is up to 0.1 eV per atom above the lowest.", "A partly filled 5f shell has several states in r²SCAN, and a calculation can end in one that is up to 0.1 eV per atom above the lowest, with another gap and another ranking of the magnetic orders.", "The moments on plutonium are the spins alone, without the orbital moment, which opposes the spin and is usually as large or larger. The real moments on plutonium, and their order, may be quite different, or they may vanish. With five 5f electrons plutonium's real moment is about 1 μB at most, and with six it is zero, so a larger spin here doesn't mean a larger real moment.", "Plutonium has no stable isotope, so this crystal is radioactive.", "Whether the band gap is direct is left open, since the calculated cell is nearly 4 copies of a smaller one, whose bands it folds together. r²SCAN puts the filled 5f levels of plutonium too high and the empty ones too low, so the real gap may be much wider than r²SCAN's.", "r²SCAN+rVV10 can choose the wrong magnetic order, or give one to a crystal that really has none.", "The moment on Ce is the spin alone, without the orbital moment, which opposes the spin and is usually larger."], "caution": "Some of these results are doubtful; see the notes after them.", "structure": {"cell": {"a": 8.316, "c": 21.691}, "sites": [["K", "3a", 0, 0, 0], ["K", "9e", 0.5, 0, 0], ["Ce", "3b", 0, 0, 0.5], ["Pu", "9d", 0.5, 0, 0.5], ["S", "6c", 0, 0, 0.2347], ["S", "18h", 0.1652, 0.8348, 0.0974]], "relaxed_in": "r²SCAN+rVV10", "before_relaxation": {"source": "a calculated one from the Alexandria database", "space_group": "R-3m", "cell": {"a": 8.27, "c": 22.017}, "sites": [["K", "3a", 0, 0, 0], ["K", "9e", 0.5, 0, 0], ["Ce", "3b", 0, 0, 0.5], ["Pu", "9d", 0.5, 0, 0.5], ["S", "6c", 0, 0, 0.2326], ["S", "18h", 0.1659, 0.8341, 0.0993]]}}, "values": {"formation_energy_eV_per_atom": -2.019, "energy_above_hull_meV_per_atom": 0, "cohesive_energy_eV_per_atom": 4.75, "band_gap_eV": 0.35, "density_g_per_cm3": 4.93, "volume_Å3_per_atom": 27.07, "magnetic_order": "ferromagnetic", "kind_of_order_is_decided_in_this_method": false, "net_moment_μB_per_formula_unit": 16.0, "dimensions_of_bonding": 3, "is_polar": false, "nearest_neighbours_Å": {"Pu–S": 2.82, "Ce–S": 2.85, "K–S": 3.18}, "neighbours": {"K1": "6 S at 3.18 Å [KS₆ octahedron, angles 81 to 99°]", "K2": "6 S (4 at 3.21 and 2 at 3.22 Å) [KS₆ octahedron, angles 81 to 99°]", "Ce": "6 S at 2.85 Å [CeS₆ octahedron, angles 85 to 95°]", "Pu": "6 S at 2.82 Å [PuS₆ octahedron, angles 85 to 95°]", "S1": "3 Pu at 2.82 Å and 3 K at 3.22 Å", "S2": "2 Pu at 2.82 Å, 1 Ce at 2.85 Å and 3 K (1 at 3.18 and 2 at 3.21 Å)"}, "lowest_mixture_of_other_formulas": [{"formula": "KPuS2", "space_group": "R-3m", "share_of_atoms": 0.75, "formation_energy_eV_per_atom": -1.972, "structure_is_by_analogy": true}, {"formula": "KCeS2", "space_group": "R-3m", "share_of_atoms": 0.25, "formation_energy_eV_per_atom": -2.144, "structure_is_from": "the Materials Project"}], "energy_above_that_mixture_meV_per_atom": -4}, "notes_on_the_results": {"notes": ["Through its 6 S, Ce shares edges with 6 Pu. Through its 6 S, Pu shares edges with 2 Ce and 4 Pu. That count leaves out K.", "The magnetic order is undecided, since the lowest states are too close to rank with confidence.", "Its bands and formation energy have no values with spin–orbit coupling, since the further runs for that didn't find the crystal's gap again, even without the coupling. In r²SCAN+rVV10 their gaps are 0.41 eV with it and none without it, on their own k-mesh."]}, "run_times": {"relaxation_and_ground_state": ["The learned potential PET-OMat, first guess at the structure, which DFT may not use (16 atoms): 7 s on 4 vCPUs (AMD EPYC).", "r²SCAN+rVV10 single point, 3 runs (16 atoms, spin-polarised): from 80 s (50 k-points, light settings) to 2.5 min (3×3×3 k-mesh) on 4 vCPUs (AMD EPYC), summing to 5.4 min.", "r²SCAN+rVV10 single point, 12 runs (spin-polarised): from 47 s (16 atoms, 4×4×4 k-mesh, light settings) to 4.1 min (32 atoms, 32 k-points, light settings) on 16 vCPUs, summing to 23 min.", "r²SCAN+rVV10 relaxation (16 atoms, 4×4×4 k-mesh, spin-polarised, 6 steps): 2.9 min on 16 vCPUs (AMD EPYC).", "r²SCAN+rVV10 single point with band energies, 3 runs (16 atoms, spin-polarised): from 56 s (3×3×3 k-mesh, bands at 13 k-points) to 1.7 min (98 k-points, bands at 51 k-points) on 16 vCPUs, summing to 3.7 min.", "r²SCAN+rVV10+SOC single point with band energies, 2 runs (16 atoms, 3×3×3 k-mesh): 4.3 min (bands at 13 k-points) and 9.9 min (with a search for the band edges over many further k-points) on 16 vCPUs (AMD EPYC).", "Together these used 12 vCPU-hours."]}}